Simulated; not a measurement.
{"formula": "NdSF", "space_group": "P4/nmm", "property": "large polarons", "method": {"name": "r²SCAN, by Fröhlich's model and Feynman's solution of it, from the band masses, the Born charges and the vibrations at Γ", "program": "our DFT code", "known_error": "In our tests on six simple semiconductors and halides, the electrons' coupling lay within 20% of the value that follows from measurements in five (listed by Devreese, arXiv:cond-mat/0004497) and was half of it in CuCl (whose measured phonon we took from memory), and holes, edges of d or f bands and compounds of Pb, Bi or Po weren't tested; none of those tests used our PAW files with 4f in the core."}, "notes": ["With 4f held in the core, the band edges are those of the other electrons, and the real crystal may have a 4f level between them.", "Masses are in electron masses, at the polar phonons' energy from each band edge, and α is the Fröhlich coupling. The model leaves out short-range forces, which can trap a carrier whatever its α.", "The remaining notes are on the crystal's structure and ground state.", "Nd is calculated as trivalent, with its 4f electrons held in the core, so their moment and levels are left out. Its PAW file is pslibrary's, regenerated with an added f projector that was set by agreement with VASP.", "The gap in r²SCAN is typically 20 to 30% too narrow, by our tests."], "structure": {"origin_choice": 2, "cell": {"a": 3.946, "c": 6.935}, "sites": [["Nd", "2c", 0.25, 0.25, 0.2281], ["S", "2c", 0.25, 0.25, 0.6487], ["F", "2a", 0.75, 0.25, 0]], "relaxed_in": "r²SCAN", "starting_structure": "a measured one from the Crystallography Open Database"}, "values": {"electron_frohlich_coupling": 1.41, "electron_polaron_binding_meV": 62, "electron_polaron_mass_m_e": 0.52, "hole_frohlich_coupling": 1.93, "hole_polaron_binding_meV": 85, "hole_polaron_mass_m_e": 1.0, "mean_longitudinal_polar_phonon_meV": 43}, "ground_state": {"method": "r²SCAN", "program": "our DFT code", "energy_above_hull_meV_per_atom": 0, "magnetic_order_without_4f_moments": "none"}, "notes_on_the_results": {"notes": ["ε∞ is 5.34 and ε₀ is 14.9, and 1/ε∞ − 1/ε₀, as a mean over directions, is 0.121. The longitudinal polar modes that screen most lie between 38 and 49 meV.", "Electrons, at Γ: the conductivity mass is 0.39, and α uses ⟨√m⟩² = 0.42. Summed over the polar modes, α is 1.41, and with a mean phonon of 43 meV the length √(ħ/2mω) is 14.5 Å. The polaron is bound by 62.2 meV, and its mass is 0.52.", "Holes, at Γ: the conductivity mass is 0.63, and α uses ⟨√m⟩² = 0.76, over 2 bands. Summed over the polar modes, α is 1.93, and with a mean phonon of 43 meV the length √(ħ/2mω) is 10.7 Å. The polaron is bound by 85.4 meV, and its mass is 1.0. With the band's anisotropy, the coupling is taken to add to the polaron's mass as α = 2.50 would in a round band. The bands' mixing, which is left out, would make the polaron heavier. By direction and band, the masses run from about 0.19 to 3.2 or more, so one mass stands for them only roughly."]}, "run_times": {"this_property": ["Our DFT code, r²SCAN DFPT Γ-point phonons, permittivity and Born charges with their ground state (6 atoms, 128 k-points, 128-point k-mesh for the field's response in a reduced basis, 1,008-point k-mesh for the sum of the electric susceptibility): 4.0 min on 4 vCPUs (Intel Xeon).", "Our DFT code, r²SCAN single point with band energies (6 atoms, 96 k-points, bands at 49 k-points): 5 s on 4 vCPUs (AMD EPYC).", "Together these used 16 vCPU-minutes."]}}